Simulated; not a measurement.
{"formula": "Se2IBr", "space_group": "C2/c", "property": "effective masses", "method": {"name": "r²SCAN+rVV10 without spin–orbit coupling or phonons, as the bare bands' conductivity masses, averaged over each edge's carriers at 300 K", "program": "The DFT code and BoltzTraP2 26.3.1", "known_error": "In our tests against HSE06 with spin–orbit coupling, r²SCAN's mean masses were 8% off for the electrons of 12 semiconductors and 13% off for the holes of nine, which were mostly too light."}, "notes": ["A carrier's mass is the harmonic mean over directions.", "The distance to the next band is the least at one k-point, among the states within 0.1 eV of the edge.", "Coordinates of k are in the reciprocal axes of the conventional cell."], "caution": "The crystal's structure or ground state is in some doubt; see the notes after the results.", "structure": {"cell": {"a": 8.581, "b": 8.247, "c": 8.186, "beta": 91.49}, "sites": [["Se", "8f", 0.2436, 0.1186, 0.45], ["I", "4e", 0, 0.6329, 0.25], ["Br", "4e", 0, 0.139, 0.25]], "relaxed_in": "r²SCAN+rVV10", "starting_structure": "a calculated one from the Alexandria database"}, "values": {"electron_mass_mₑ": 0.25, "electron_masses_by_direction_mₑ": {"at 18° from [101]": 0.096, "at 21° from [10−1]": 0.7, "along b": 3.2}, "electron_mass_within_layers_mₑ": 0.17, "electron_density_of_states_mass_mₑ": 0.56, "effective_density_of_conduction_states_at_300_K_per_cm3": 1e+19, "conduction_bottom_at": "Γ", "distance_to_the_next_conduction_band_eV": 0.9, "hole_mass_mₑ": 0.38, "hole_masses_by_direction_mₑ": {"at 13° from [101]": 0.15, "at 15° from [10−1]": 0.99, "along b": 9.1}, "hole_mass_within_layers_mₑ": 0.25, "hole_density_of_states_mass_mₑ": 2.2, "effective_density_of_valence_states_at_300_K_per_cm3": 7.9e+19, "valence_top_at": "zone-boundary point k = (0.5, 0.5, −0.5)", "distance_to_the_next_valence_band_eV": 0.08}, "ground_state": {"method": "r²SCAN+rVV10", "program": "dft", "energy_above_hull_meV_per_atom": 84, "magnetic_order": "none"}, "notes_on_the_results": {"notes": ["The remaining notes are on the crystal's structure and ground state.", "The crystal's relaxation moved far from the starting structure.", "At its size, the gap in r²SCAN+rVV10 is typically 20 to 40% too narrow, by our tests, and can be under half the real one."]}, "run_times": {"this_property": ["r²SCAN+rVV10 single point with band energies, 6 runs (8 atoms, 96 k-points): from 7 s (bands at 57 k-points) to 31 s (bands at 320 k-points) on 16 vCPUs, summing to 84 s.", "BoltzTraP2, band interpolation and Boltzmann transport (8 atoms, 3 bands, 803 irreducible k-points): 25 s on 4 vCPUs (AMD EPYC).", "Together these used 24 vCPU-minutes."]}}